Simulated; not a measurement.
{"formula": "Na3PuHf2Te6", "space_group": "C2/m", "property": "band gap", "method": {"name": "HSE06, without phonons or spin–orbit coupling", "program": "dft", "known_error": "In our tests HSE06 left no gap in two magnets that are measured to have one of about 1 eV or more."}, "notes": ["The calculation keeps the crystal's symmetry, so it could miss a gap that needs orbitals or charges to order, or atoms to pair.", "The remaining notes are on the crystal's structure and ground state.", "A partly filled 5f shell has several states in r²SCAN, and a calculation can end in one that is up to 0.1 eV per atom above the lowest, with another gap and another ranking of the magnetic orders. In our tests, r²SCAN's volumes for metals with moments on plutonium ran from 6% too small to 10% too large.", "The ground state's moments on plutonium are the spins alone, without the orbital moments that spin–orbit coupling brings. The real moments on plutonium, and their order, may be quite different, and in many such metals they vanish.", "DFT can miss strong correlation in the 5f bands of plutonium, so the real states at the Fermi level may be quite different.", "r²SCAN+rVV10 can give a metal moments that are too large, or that the real one lacks, and can choose the wrong order."], "caution": "Some of these results are doubtful; see the notes after them.", "values": {"band_gap_eV": 0.0}, "structure": {"cell": {"a": 7.339, "b": 12.726, "c": 7.875, "beta": 108.27}, "sites": [["Na", "2a", 0, 0, 0], ["Na", "4g", 0, 0.3426, 0], ["Pu", "2d", 0, 0.5, 0.5], ["Hf", "4h", 0, 0.1688, 0.5], ["Te", "4i", 0.22, 0, 0.7272], ["Te", "8j", 0.2446, 0.1776, 0.2694]], "relaxed_in": "r²SCAN+rVV10", "starting_structure": "a calculated one from the Alexandria database"}, "ground_state": {"method": "r²SCAN+rVV10", "program": "dft", "energy_above_hull_meV_per_atom": 27, "band_gap_eV": 0.0, "band_gap_with_spin_orbit_eV": 0.0, "magnetic_order": "antiferromagnetic"}, "notes_on_the_results": {"notes": ["HSE06's state is the lower of two that were found with the d or f orbitals filled differently, by 1 meV per atom.", "The remaining notes are on the crystal's structure and ground state.", "Spin–orbit coupling takes the ground state's density of states at the Fermi level from 0.33 to 0.40 per eV per atom."]}, "run_times": {"this_property": ["HSE06 single point with band energies, 2 runs (24 atoms, 18 k-points, bands at 7 k-points, spin-polarised): 37 to 73 min each on 32 vCPUs (Intel Xeon).", "PBEsol+U single point, 3 runs (24 atoms, 4 k-points, spin-polarised): 24 to 54 s each on 4 vCPUs (Intel Xeon), summing to 1.9 min.", "PBEsol+U search for the lowest filling of the orbitals (24 atoms, 4 k-points, spin-polarised, light settings): 62 s on 4 vCPUs (Intel Xeon).", "Together these used 59 vCPU-hours."]}}